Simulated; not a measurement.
{"material": "amorphous Si₅₀La₃₉Zr₁₁ oxide", "nominal_atomic_percent": {"La": 13.9, "O": 64.35, "Si": 17.83, "Zr": 3.92}, "how_its_cells_were_made": "The learned potential PET-MAD-S 1.6 cooled 6 melts of about 101 atoms (starting temperature 3600 to 4200 K) at 80 to 93 K/ps, with its pressure corrected to DFT's, to 45% of their starting temperature, and then to 300 K in a few ps. VASP, in r²SCAN+rVV10 without spin, then relaxed each glass's atoms and volume at 0 K. Springs kept the hot anions from pairing. So fast a quench leaves more disorder than a real glass has, and the composition may really crystallise or unmix.", "cell": "Number 2 of 6. One cell's values scatter about the glass's.", "atoms_in_the_cell": {"La": 14, "O": 65, "Si": 18, "Zr": 4}, "structure": {"method": "A learned potential's quench, last relaxed in r²SCAN+rVV10 by our DFT code.", "cubic_cell_side_angstrom": 11.288, "positions_angstrom": {"La": [[8.15, 5.45, 5.32], [3.57, 7.61, 9.71], [4.35, 5.57, 2.51], [11.05, 6.21, 9.03], [10.61, 7.09, 2.36], [2.79, 1.51, 2.27], [0.81, 1.62, 9.7], [6.59, 5.65, 10.69], [5.14, 1.94, 10.09], [8.92, 10.89, 7.86], [7.17, 0.31, 2.58], [9.73, 2.89, 2.1], [11.17, 10.77, 4.96], [5.26, 2.32, 5.47]], "O": [[8.91, 0.89, 1.02], [5.83, 7.88, 10.27], [6.7, 4.09, 6.54], [7.29, 0.58, 10.19], [0.62, 7.7, 5.07], [7.2, 9.58, 3.77], [9.22, 9.62, 5.61], [9.6, 1.08, 6.18], [2.33, 6.86, 3.23], [6.61, 9.8, 1.0], [10.21, 6.28, 6.74], [10.49, 9.58, 3.05], [1.53, 8.03, 8.45], [7.25, 1.32, 4.85], [4.95, 3.29, 3.2], [7.3, 8.01, 6.0], [5.22, 9.68, 6.0], [8.97, 3.37, 4.66], [7.38, 2.89, 2.19], [8.73, 8.09, 1.09], [10.51, 10.04, 0.42], [10.45, 5.67, 4.23], [1.67, 4.82, 10.78], [5.53, 6.14, 4.78], [6.58, 6.23, 1.7], [5.22, 7.39, 7.3], [3.21, 9.46, 0.05], [6.78, 9.55, 8.11], [8.56, 3.09, 8.13], [9.86, 0.83, 9.71], [1.04, 11.27, 2.12], [2.63, 3.16, 6.16], [2.46, 3.95, 1.92], [4.87, 8.19, 2.63], [10.58, 7.6, 10.71], [0.62, 2.6, 0.73], [8.8, 5.3, 9.65], [8.69, 2.9, 10.78], [3.05, 2.9, 9.48], [11.18, 4.95, 1.47], [4.39, 0.45, 3.9], [1.28, 5.35, 5.82], [4.09, 5.4, 9.74], [6.18, 1.81, 7.69], [3.91, 5.22, 6.61], [3.62, 0.87, 6.58], [3.38, 6.88, 0.7], [2.88, 0.82, 11.1], [2.45, 9.32, 3.94], [5.32, 1.47, 1.31], [4.72, 10.75, 9.75], [9.53, 1.08, 3.62], [2.08, 10.5, 9.17], [1.79, 1.02, 4.82], [3.3, 7.5, 5.62], [1.97, 9.92, 6.53], [10.84, 3.72, 9.32], [8.46, 7.46, 3.81], [11.04, 10.01, 7.86], [6.33, 3.83, 9.24], [1.95, 4.91, 8.26], [1.0, 8.63, 1.59], [5.38, 3.96, 0.65], [1.05, 1.44, 7.43], [8.59, 9.36, 10.02]], "Si": [[0.12, 10.01, 1.79], [3.2, 10.73, 10.35], [2.16, 7.82, 4.52], [8.16, 8.76, 4.79], [8.82, 1.77, 4.94], [2.4, 4.65, 6.72], [1.3, 9.57, 7.97], [9.24, 3.75, 9.46], [6.13, 8.73, 6.9], [5.81, 2.95, 1.84], [11.24, 6.23, 5.51], [8.69, 1.21, 10.76], [1.18, 4.13, 0.93], [6.94, 3.22, 7.88], [2.81, 4.46, 9.63], [2.16, 1.59, 6.31], [9.6, 8.79, 11.15], [4.58, 6.56, 5.99]], "Zr": [[6.55, 9.74, 10.27], [6.87, 8.13, 2.21], [3.05, 8.44, 1.8], [3.6, 10.54, 5.27]]}}, "density": {"method": "The volume that VASP's r²SCAN+rVV10 gave after the learned potential's quench.", "known_error": "It was 4% from the measured density (root mean square) in 45 oxide glasses and dense films.", "g_per_cm3": 4.45}, "thermal_conductivity": {"method": "Calculated by the harmonic theory of Allen and Feldman, in r²SCAN+rVV10 without spin, by our plane-wave PAW DFT code. That relaxed the cell's atoms again at its volume, to 0.003 eV/Å, and found its force constants by perturbation theory, at 500 eV and Γ. They were interpolated to 4×4×4 wavevectors, with the long-ranged forces of the Born charges. A mode's diffusivity sums its couplings to the others by the heat flux, and we gave that sum's delta function a Gaussian's standard deviation of 1.1 meV, which is four spacings of the lower half of the modes. The modes have Bose–Einstein statistics, and the structure is frozen at every temperature. Anharmonicity, the long free paths of sound waves, any electrons' heat and a film's interfaces are left out.", "known_error": "It usually reads low, and it failed its check on films. For about 55 bulk oxide glasses at room temperature, it gave a median 0.8 of the measured value, and 0.65 to 1.1 for eight in ten. About a quarter of those were measured as diffusivities, which we multiplied by our own heat capacities. For 19 oxide and nitride films the median was 0.8 too, but that range was 0.5 to 1.6, and it predicted the changes between one laboratory's films no better than assuming none. In–Zn and In–Ga–Zn oxides read 0.45 to 0.75, and no oxide of Hf or Zr could be checked. Other temperatures are nearly unchecked, and the cold values can be much lower still, as Si₃N₄'s was at 100 K.", "at_300_k_w_per_m_k": 0.634, "along_x_y_and_z_at_300_k_w_per_m_k": [0.656, 0.635, 0.61], "by_temperature_w_per_m_k": {"100 K": 0.361, "150 K": 0.472, "200 K": 0.545, "250 K": 0.597, "300 K": 0.634, "400 K": 0.684, "500 K": 0.714, "600 K": 0.734}}, "dielectric_response": {"method": "Perturbation theory in r²SCAN+rVV10 by our DFT code, on a shifted 2×2×2 mesh, with the ions' part from the harmonic modes at Γ. One soft mode can dominate that part in a cell.", "known_error": "These weren't themselves checked against measurements. In 356 oxide cells both constants were a median 2% above those of a method in VASP, whose static constant erred by about 25% against measured oxides. That one was 1.6 to 1.8 times too high for five of nine films with much La or Zr, and only 0.4 to 0.6 of the four highest measured constants, those of Nb₂O₅, SrTa₂O₆, LaLuO₃ and a bismuth borate.", "electronic_dielectric_constant": 3.25, "static_dielectric_constant": 13.0, "mean_born_charges_e": {"La": 4.08, "O": -2.07, "Si": 3.25, "Zr": 4.7}}, "run_times": ["r²SCAN+rVV10 relaxation, perturbation theory with a field and Allen–Feldman sums in our DFT code (101 atoms): 567 s on 16 vCPUs (AMD EPYC)."]}